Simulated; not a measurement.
{"formula": "ScNb(PO4)2(SO4)", "space_group": "Cc", "property": "band gap", "method": {"name": "HSE06, without phonons or spin–orbit coupling, but for the values that name the coupling", "program": "dft"}, "notes": ["Coordinates of k are in the reciprocal axes of the conventional cell."], "structure": {"cell": {"a": 15.197, "b": 8.767, "c": 9.081, "beta": 124.87}, "sites": [["Sc", "4a", -0.0062, 0.2487, -0.0106], ["Nb", "4a", 0.2137, 0.2601, 0.6395], ["P", "4a", 0.1073, 0.469, 0.8155], ["P", "4a", 0.4616, 0.3885, 0.8085], ["S", "4a", 0.2469, 0.0957, 0.3241], ["O", "4a", 0.053, 0.3593, 0.8646], ["O", "4a", 0.034, 0.4347, 0.1552], ["O", "4a", 0.0663, 0.1876, 0.4713], ["O", "4a", 0.1502, 0.1646, 0.1742], ["O", "4a", 0.1876, 0.4266, 0.4808], ["O", "4a", 0.1824, 0.3759, 0.7799], ["O", "4a", 0.2559, 0.1194, 0.4941], ["O", "4a", 0.2425, 0.0734, 0.7972], ["O", "4a", 0.3395, 0.1546, 0.3338], ["O", "4a", 0.3653, 0.305, 0.7942], ["O", "4a", 0.459, 0.4455, 0.3451], ["O", "4a", 0.4521, 0.3606, 0.6375]], "relaxed_in": "r²SCAN", "starting_structure": "a calculated one from the Materials Project"}, "values": {"band_gap_eV": 4.15, "gap_type": "direct", "valence_top_at": "zone-boundary point k = (1, 0, 0)", "conduction_bottom_at": "zone-boundary point k = (1, 0, 0)", "least_direct_gap_eV": 4.15, "band_gap_with_spin_orbit_eV": 4.14}, "ground_state": {"method": "r²SCAN", "program": "dft", "energy_above_hull_meV_per_atom": 29, "band_gap_eV": 3.07, "magnetic_order": "none"}, "notes_on_the_results": {"notes": ["The gap with spin–orbit coupling is HSE06's, less the 0.01 eV that the coupling takes from the gap in r²SCAN on this structure."], "on_the_method": {"known_error": "In our tests on 35 oxides of early transition metals to which it gave over 4 eV, HSE06's gap was always wider than the measured one, mostly an edge of absorption, by 1.0 eV on average."}}, "run_times": {"this_property": ["HSE06 single point with band energies (34 atoms, 16 k-points, bands at 4 k-points): 48 s on 16 vCPUs (AMD EPYC).", "r²SCAN+SOC single point with band energies (34 atoms, 3×3×3 k-mesh, with a search for the band edges over many further k-points): 2.2 min on 16 vCPUs (AMD EPYC).", "Together these used 48 vCPU-minutes.", "Of these, the runs added for a study of the band edges with spin–orbit coupling (methods run: r²SCAN+SOC) used 35 vCPU-minutes.", "A calculation may also rest on runs that weren't added for it."]}}